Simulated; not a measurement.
{"formula": "P2O5", "space_group": "Fdd2", "property": "point defect", "of": {"defect": "interstitial H"}, "method": {"name": "r²SCAN supercell at one k-point, searched from several starting structures in PBEsol, corrected for its size, and set against HSE06's band edges", "program": "VASP 6.6.1, with our DFT code for the band edges and the permittivity, and pydefect 0.10.1 for the correction", "known_error": "Hydrogen's levels were 0.07 eV from measured ones on average in eight semiconductors, though in wide gaps it came out deep where a shallow state is also seen; formation energies were 0.5 eV off for Schottky and Frenkel pairs, nearly all in halides, and a like calculation of neutral oxygen vacancies was 0.8 eV off."}, "notes": ["Charges from +1 to −1 were calculated, in a supercell of 84 atoms whose images lie 10.6 Å apart. There, at one mean-value k-point, away from Γ, VASP relaxed twelve defect structures with PBEsol, and then, with r²SCAN, the best at each charge that the defect held. A relaxation stops, often at its first step in the second functional, once it is predicted to gain under 4 meV more in the first or 8 meV in the second, and that gain is counted. One that runs out of steps may have up to 50 meV left. The size correction (after Kumagai and Oba) uses a static permittivity of 3.5 to 5.6 by axis.", "Only its likeliest places were calculated, so a lower one may have been missed. Only the nearest neighbours are listed, so longer bonds may be left out. HSE06 often makes so wide a gap too narrow, by a few tenths of an eV or, in the widest, by over 2 eV, so levels may lie further from one edge or both than is given, and one just inside the true gap may be missed. The edges' error also passes into the formation energies of charged states, and of those with a shallow or localised carrier.", "The remaining notes are on the crystal's structure and ground state.", "A real form can lie above another if it is made at high pressure or temperature. DFT can also misrank two forms, as r²SCAN puts rutile above anatase, and hcp Co above bcc.", "The gap in r²SCAN is typically 20 to 30% too narrow, by our tests."], "values": {"host_band_gap_eV": 7.62, "stable_charges": [1, -1], "transition_levels": [{"charges": "+1/-1", "above_valence_band_eV": 4.59, "below_conduction_band_eV": 3.03}], "formation_energy_with_fermi_level_at_valence_band_top_eV": {"+1": -2.75, "0": 2.61, "-1": 6.44}, "formation_energy_with_fermi_level_in_mid_gap_eV": 1.06, "growth_for_these_energies": {"favours_the_defect": "most", "chemical_potentials_from_elements_at_0_K_eV": {"H": -0.71}, "in_equilibrium_with": ["H₂ gas at 1000 K and 1 bar"]}}, "structure": {"cell": {"a": 8.137, "b": 16.367, "c": 5.32}, "sites": [["P", "16b", 0.0802, 0.0753, 0], ["O", "8a", 0, 0, 0.1431], ["O", "16b", 0.0709, 0.3637, 0.4746], ["O", "16b", 0.0842, 0.3062, 0.0188]], "relaxed_in": "r²SCAN", "starting_structure": "a measured one from the Crystallography Open Database"}, "ground_state": {"method": "r²SCAN", "program": "our DFT code", "energy_above_hull_meV_per_atom": 7, "magnetic_order": "none"}, "notes_on_the_results": {"notes": ["Aligned by the mean electrostatic potential, HSE06's valence-band top lies 0.85 eV below r²SCAN's, and its conduction-band bottom 0.42 eV above r²SCAN's, whose gap is 6.34 eV with the supercell's settings. Unless it is said below, a deep level stays put while those edges move, so its depth changes by that edge's shift.", "The level (+1/−1) takes more than one electron at once (negative U), and there the charge 0 lies 0.77 eV higher.", "At a charge of +1, it has 1 O at 1.07 Å. At a charge of −1, it has 1 P at 1.40 Å.", "H₂ is taken as no richer than at 1000 K and 1 bar, and all else is at 0 K. Steam and hydrogen's other gaseous compounds are counted only as solids at 0 K, so in a crystal that hydrogen reduces easily the true formation energy is higher. With the Fermi level less than 2.75 eV above the valence-band top, or less than 1.18 eV below the conduction-band bottom, its energy is below zero, so it would form until it had pushed the Fermi level back.", "The remaining notes are on the crystal's structure and ground state.", "The crystal lies 7 meV per atom above another structure of this formula, a measured one (COD 2003536) in space group Pnma, whose strongest bonds, judged by their lengths, form layers."]}, "run_times": {"this_property": ["Our DFT code, r²SCAN single point (14 atoms, 48 k-points): 12 s on 4 vCPUs (AMD EPYC).", "Our DFT code, HSE06 single point with band energies (14 atoms, 32 k-points, bands at 1 k-point): 31 s on 16 vCPUs (AMD EPYC).", "Our DFT code, r²SCAN single point with band energies (14 atoms, 96 k-points, bands at 4 k-points): 17 s on 4 vCPUs (AMD EPYC).", "Our DFT code, r²SCAN DFPT Γ-point phonons, permittivity and Born charges with their ground state (14 atoms, 48 k-points, further k-points of its own for the field's response): 18 s on 16 vCPUs (AMD EPYC).", "pydefect, finite-size charge corrections, 12 runs: 2 s each on 4 vCPUs (Intel Xeon), summing to 24 s.", "Its runs, timed or not, include those on the perfect crystal, and any on an element, but not those behind its hull of competing phases."]}}